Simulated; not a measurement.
{"property": "binding of a point defect to a dislocation", "host": "AlAs", "host_structure": "zinc-blende", "dislocation": "90° Shockley partial", "burgers_vector": "1/6⟨112⟩, 2.32 Å long", "line": "⟨110⟩", "glide_plane": "{111}", "core": "As core", "form": "glide set, with the double-period reconstruction", "defect": "N in place of As", "series": ["Substitutes for As, and its vacancy, at the 90° Shockley partial (As core; double period) in AlAs, by defect", "N in place of As at the dislocations of AlAs, by dislocation"], "definition": "The defect's energy in the perfect crystal less that at its best place found at the core, each over the same cell without it, so that a positive value means attraction. The defect is defined by the atoms added and removed, and may take any shape. The main value has the Fermi level at the middle of each method's own gap, and on each side the charge that HSE06 makes stable there, among those found. The cores' own bands keep their filling.", "cell": "A periodic cell of 576 atoms, 16.1 Å long along the line, has two straight dislocations of opposite sign, joined by a ribbon of intrinsic stacking fault. Each lies 20 Å from the nearest other, and the cell was strained to cancel its mean stress, except along the line. The two cores are chemically unlike, and can carry opposite charges, which shifts each one's electrostatic potential. One dislocation takes the defect.", "method": "Plane-wave PAW DFT in our DFT code, at 0 K, with no vibrations or spin–orbit coupling. Every run has a cutoff of 330 eV (the middle of its fade, and below the program's default for many elements), with our DFT code's larger frozen core for As, and Gaussian smearing of 0.01 eV. r²SCAN relaxed the structures, at its own lattice. The values in HSE06 and a dielectric-dependent r²SCAN hybrid (12.1% exact exchange, which is 1/ε∞ in r²SCAN) are single points on those. Each supercell's energy follows our DFT code's search for lower electronic states, magnetic ones included. The reference is a perfect supercell of 576 atoms with the same length along the line. Forces are under 0.02 eV/Å, at the k-point (¼, ¼, ¼). Charged cells have Kumagai and Oba's correction, with r²SCAN's static permittivity (a mean of 10.3), and the two cells are aligned by the potential at the atoms farthest from the cores. A charge counts only where our own test finds its carriers bound to the defect, and not spread through the cell or along a core. A carrier that only a hybrid's own relaxation would trap is missed.", "search": "At the core the learned potential PET-MAD made 64 relaxations, from unlike sites and from random leaps. At each charge of the main search another learned potential relaxed 44 starts. DFT relaxed 24 structures: the lowest of those and some sites picked for their strain or bonding, and at other charges its own lowest and some with a bond opened. The perfect crystal was searched likewise, with 4 in DFT.", "known_errors": "This kind of calculation missed its small check against measurements. In Si, r²SCAN binds neutral O 44% and neutral B 90% more strongly than measured, and neutral Au 53% more weakly, though measurements average over sites. A weaker check of sites, mostly against images of nitride alloys, passed with 9 of 10: in eight cases in GaN, AlN and diamond (four from one experiment) r²SCAN puts the solute on the observed side of the core, as its size alone would, and in GaN it picks the dislocation that gathers more Al, but not the one that gathers more Mg. Binding energies in other hosts, and the charge levels, are unchecked. In 15 repeats, a cell with 1.8 times the atoms changed r²SCAN's binding by 0.025 eV (3%) on average, and by up to 0.08 eV (20%) for a charged dopant in GaAs. In 5, a longer line changed it by 0.016 eV (1%) on average. In 29 random cases, two searches from different seeds, one twice as wide and neither with exchanges of atoms, gave main values within 0.05 eV in 25. For a vacancy and an interstitial in SiC they differed by 0.6 and 0.7 eV (19 and 66%). In 6 cases the energy at some charge differed by over 0.1 eV, so the other charges and the levels are less sure. On 67 bindings in 14 semiconductors, r²SCAN in VASP differed by 0.024 eV (2%) on average, and at most by 0.18 eV (43%), for Cu in InP. That leaves out five in which VASP ended in another spin state, and those in which it gave no value. In 58 tests of r²SCAN, PBEsol and RPBE on small cells, these settings gave forces within 0.5% of those at 600 eV with the default cores.", "doubts": ["Some of these results are doubtful; see the notes after them."], "charge": {"at_the_core": 0, "in_the_perfect_crystal": 0}, "binding_energy_eV": {"HSE06": 1.04, "dielectric-dependent r²SCAN hybrid": 1.07}, "by_charge": {"+2": {"r²SCAN at the core": "changes the other dislocation's bonds, probably by passing carriers to it", "r²SCAN in the perfect crystal": "leaves holes in a band"}, "0": {"r²SCAN at the core": "4 Al at 1.95–2.00 Å, 0.0 μB", "r²SCAN in the perfect crystal": "4 Al at 2.02–2.03 Å, 0.0 μB"}, "−1": {"r²SCAN at the core": "4 Al at 1.95–2.01 Å, 1.0 μB", "r²SCAN in the perfect crystal": "not calculated"}, "−2": {"r²SCAN at the core": "3 Al at 1.82–1.84 Å, 0.0 μB", "r²SCAN in the perfect crystal": "leaves electrons in a band"}, "−3": {"r²SCAN at the core": "3 Al at 1.82–1.84 Å, 1.0 μB, but not stable while the clean core is neutral, so the core itself may hold these carriers", "r²SCAN in the perfect crystal": "not calculated"}}, "charge_levels": {"about": "Transitions between the charges that count, in eV above the perfect crystal's valence edge, so with no shallow, hydrogen-like ones. HSE06 has only the charges that r²SCAN makes stable, or nearly so, in or near its gap, at the core or in the crystal. The core's are given only within the window in which the clean core stays neutral, as judged by the clean array's bands and by opening a bond to trap two carriers. Here it's narrowed by a deeper trap, which separate runs found by relaxing a guest's charged form without the guest.", "r²SCAN": {"crystal's_gap": 1.81, "in_the_perfect_crystal": "none found", "window": [0.78, 0.96], "at_the_core": "none found"}, "HSE06": {"crystal's_gap": 2.09, "in_the_perfect_crystal": "none found", "window": [0.77, 1.23], "at_the_core": {"0/−2": 1.08}, "binding_eV_with_the_Fermi_level_at_the_window's_ends": [1.04]}}, "by_place": {"about": "r²SCAN's binding at each unlike place that it relaxed, with the charge 0 there and in the perfect crystal. It leaves out 2 where the defect didn't hold that charge or the other dislocation changed, which may be lower.", "columns": ["x from the core's middle (Å)", "y", "the clean site's volume (% over the crystal's)", "nearest atoms", "binding (eV)"], "rows": [[-2.1, -3.7, -6.1, "4 Al at 1.95–2.00 Å"], [1.3, -3.7, -5.3, "4 Al at 1.96–2.01 Å", 0.82], [1.3, -3.7, -4.7, "4 Al at 1.97–2.03 Å", 0.64], [-9.1, 9.6, 0.1, "4 Al at 2.02–2.03 Å", -0.01, "between the dislocations"], [0.4, 3.0, 6.3, "4 Al at 2.02–2.13 Å", -0.71]]}, "structures_in_r²SCAN": {"about": "Of the main states. Atoms are given in Å from the guest, with z along the line, and at the core y normal to {111}. The crystal's nearest neighbours are 2.46 Å apart. A Löwdin charge depends on its basis, and suits only a comparison of the two places.", "clean_core": {"period_ang": 8.03, "in_8.03_ang_of_line": {"rings_of_3_4_5_or_7_atoms": {"5": 4, "7": 8}, "atoms_without_their_four_usual_neighbours": {"As bonded to 3 Al and 1 As": 4}}, "shortest_and_longest_bonds_ang": {"Al–As": [2.39, 2.56], "As–As": [2.51, 2.51]}, "least_and_greatest_bond_angle_deg": [94, 133]}, "at_the_core": {"ang_from_the_core's_middle": 4.2, "side": "the extra half-plane's (compressed)", "clean_site's_Voronoi_volume_percent_over_the_crystal's": -6.1, "clean_site's_neighbours": {"Al": 4}, "nearest_atoms": "4 Al at 1.95–2.00 Å", "ang_off_its_site": 0.08, "host_atoms_that_moved_over_0.3_bonds": 0, "Lowdin_charge_e": -0.96, "moment_added_to_the_cell_muB": 0.0, "atoms": ["N 0.00 0.00 0.00", "Al 1.82 0.67 0.18", "Al -0.90 0.68 1.62", "Al -0.03 -1.99 -0.02", "Al -0.83 0.74 -1.66", "As 1.63 3.15 0.73", "As -0.67 3.15 1.68", "As 3.26 0.01 -1.74", "As -3.20 0.14 -1.98", "As -3.26 0.10 1.91", "As 1.07 -3.08 1.93", "As -2.25 -3.07 -0.03", "As 1.06 -3.09 -1.96", "As 3.27 0.02 2.06", "As 0.05 0.14 3.88", "As -0.64 3.26 -2.05", "As 0.06 0.13 -3.91"]}, "in_the_perfect_crystal": {"nearest_atoms": "4 Al at 2.02–2.03 Å", "ang_off_its_site": 0.0, "host_atoms_that_moved_over_0.3_bonds": 0, "Lowdin_charge_e": -0.94, "moment_added_to_the_cell_muB": 0.0, "relaxation_volume_from_the_cell's_pressure_ang3": -34.7, "atoms": ["N 0.00 0.00 0.00", "Al 0.00 -2.02 0.00", "Al 1.91 0.67 0.00", "Al -0.95 0.67 1.66", "Al -0.95 0.67 -1.66", "As 3.36 0.00 -1.94", "As 1.11 -3.17 -1.94", "As -1.12 3.16 -1.95", "As 3.36 0.00 1.94", "As 1.11 -3.17 1.94", "As -1.12 3.16 1.95", "As -3.35 0.00 -1.95", "As -3.35 0.00 1.95", "As 2.24 3.16 0.00", "As -2.23 -3.17 0.00", "As -0.01 0.00 -3.90", "As -0.01 0.00 3.90"]}}, "notes_on_the_results": {"doubts": ["At the main charge, a state 0.17 eV lower in r²SCAN was set aside, as the other dislocation's bonds had changed in it."]}, "run_times": ["r²SCAN relaxation of the host alone in the dipole's cell, with a search for lower electronic states, in our DFT code (576 atoms): 30 s on one H100.", "a search of a defect's sites and shapes, with the learned potential PET-MAD, 2 runs (576 atoms): 188 to 328 s each on 16 vCPUs (AMD EPYC).", "r²SCAN relaxation of the defect in the dipole's cell, with a search for lower electronic states, in our DFT code, 24 runs (576 atoms): 30 to 273 s each on one H100.", "relaxations with a learned potential, and not DFT, 8 runs (576 atoms): 4 to 13 s each on one shared H100.", "r²SCAN relaxation of the host after the guest has left, in the dipole's cell, with a search for lower electronic states, in our DFT code, 2 runs (576 atoms): 44 s each on one H100.", "HSE06 single point of the defect in the dipole's cell, with a search for lower electronic states, in our DFT code, 3 runs (576 atoms): 53 to 54 s each on one H100.", "HSE06 single point of the host alone in the dipole's cell, with a search for lower electronic states, in our DFT code (576 atoms): 49 s on one H100.", "r²SCAN relaxation of carriers that the clean core traps, in the dipole's cell, with a search for lower electronic states, in our DFT code, 2 runs (576 atoms): 32 to 213 s each on one H100.", "HSE06 single point of carriers that the clean core traps, in the dipole's cell, with a search for lower electronic states, in our DFT code (576 atoms): 50 s on one H100.", "dielectric-dependent r²SCAN hybrid single point of the defect in the dipole's cell, with a search for lower electronic states, in our DFT code (576 atoms): 72 s on one H100.", "dielectric-dependent r²SCAN hybrid single point of the host alone in the dipole's cell, with a search for lower electronic states, in our DFT code (576 atoms): 77 s on one H100.", "r²SCAN relaxation of the host alone in the perfect supercell, with a search for lower electronic states, in our DFT code (576 atoms): 24 s on one H100.", "r²SCAN relaxation of the defect in the perfect supercell, with a search for lower electronic states, in our DFT code, 4 runs (576 atoms): 28 to 41 s each on one H100.", "HSE06 single point of the defect in the perfect supercell, with a search for lower electronic states, in our DFT code (576 atoms): 51 s on one H100.", "HSE06 single point of the host alone in the perfect supercell, with a search for lower electronic states, in our DFT code (576 atoms): 50 s on one H100.", "dielectric-dependent r²SCAN hybrid single point of the defect in the perfect supercell, with a search for lower electronic states, in our DFT code (576 atoms): 73 s on one H100.", "dielectric-dependent r²SCAN hybrid single point of the host alone in the perfect supercell, with a search for lower electronic states, in our DFT code (576 atoms): 72 s on one H100."]}